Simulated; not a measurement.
{"formula": "Cs2SnIBr5", "space_group": "I4mm", "property": "electric field gradients and quadrupole couplings", "method": {"name": "r²SCAN+rVV10", "program": "dft", "known_error": "In our tests on 74 crystals, 83 quadrupole couplings of various elements lay typically 10% from the measured ones, and within 25% four times in five, though small ones can be far off."}, "notes": ["The gradients are for atoms at rest. Vzz is the tensor's principal value of largest size. A coupling is the size of eQVzz/h, for the isotope's tabulated quadrupole moment Q (Stone, IAEA, INDC(NDS)-0833, 2021). A site's number counts its element's sites in the structure's order.", "Spin–orbit coupling is left out, which can move the gradients at and beside Sn and I. In our tests it moved some heavy elements' by next to nothing, and Bi's in Bi₂Se₃ by over half.", "The remaining notes are on the crystal's structure and ground state.", "The gap of a halide in r²SCAN+rVV10 is typically 25 to 35% too narrow, by our tests.", "With spin–orbit coupling a gap in r²SCAN+rVV10 is usually too narrow, so it needn't be nearer the real one than the gap without."], "values": {"sites": {"Cs": {"Vzz_1e21_V_per_m2": -0.99, "asymmetry": 0.06, "isotope": "133Cs", "quadrupole_coupling_size_MHz": 0.082, "highest_NQR_line_MHz": 0.018}, "Sn": {"Vzz_1e21_V_per_m2": -1.4, "asymmetry": 0.0}, "I": {"Vzz_1e21_V_per_m2": 58.0, "asymmetry": 0.0, "isotope": "127I", "quadrupole_coupling_size_MHz": 965, "highest_NQR_line_MHz": 289}, "Br1": {"Vzz_1e21_V_per_m2": 37.1, "asymmetry": 0.0, "Vzz_axis": "along c (towards a neighbouring Sn)", "isotope": "79Br", "quadrupole_coupling_size_MHz": 277, "highest_NQR_line_MHz": 138}, "Br2": {"Vzz_1e21_V_per_m2": 35.9, "asymmetry": 0.02, "Vzz_axis": "at right angles to c (towards a neighbouring Sn)", "isotope": "79Br", "quadrupole_coupling_size_MHz": 268, "highest_NQR_line_MHz": 134}}}, "structure": {"cell": {"a": 7.784, "c": 10.842}, "sites": [["Cs", "4b", 0, 0.5, 0], ["Sn", "2a", 0, 0, 0.2497], ["I", "2a", 0, 0, 0.511], ["Br", "2a", 0, 0, 0.008], ["Br", "8c", 0.2392, 0.2392, 0.2501]], "relaxed_in": "r²SCAN+rVV10", "starting_structure": "a calculated one from the Alexandria database"}, "ground_state": {"method": "r²SCAN+rVV10", "program": "dft", "energy_above_hull_meV_per_atom": 7, "magnetic_order": "none"}, "notes_on_the_results": {"notes": ["By Löwdin's projections, Br1's p orbital along the axis of Vzz holds 1.56 electrons, and the two across it 1.88 each on average; Br2's p orbital along the axis of Vzz holds 1.57 electrons, and the two across it 1.88 each on average. These counts move charge from anions to cations, so they compare only between sites with like neighbours, and to about 0.03 electron. In our tests such counts followed large changes of a gradient, but not always those of about 10%."]}, "run_times": {"this_property": ["r²SCAN+rVV10 single point with electric field gradients (9 atoms, 5×5×5 k-mesh): 31 s on 4 vCPUs (Intel Xeon).", "r²SCAN+rVV10 single point (9 atoms, 5×5×5 k-mesh): 36 s on 4 vCPUs (Intel Xeon).", "Together these used 4.5 vCPU-minutes."]}}